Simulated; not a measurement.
{"formula": "Nb4CuSi", "space_group": "P4/mcc", "property": "dilute substitutional solute", "of": {"solute": "Y"}, "method": {"name": "r²SCAN supercell, relaxed in a fixed cell and corrected for its strain", "program": "dft", "known_error": "In pure non-magnetic metals, plain r²SCAN missed 22 measured heats of solution by 0.13 eV on average and up to 0.5, 32 changes of volume by 0.6 Å³ and up to 3.8, with transition metals' the worst, and 18 bindings with a vacancy by 0.07 eV and up to 0.2, and all three heats at saturation were 0.3 to 0.7 eV too high; no compound was checked."}, "notes": ["One atom of Y took the place of one of Nb or Cu or Si in a supercell of 48 atoms that repeats every 10.1 Å, and the atoms were relaxed in the fixed cell. Each of three unlike sites was calculated."], "values": {"replaces": "Nb", "heat_of_solution_from_its_element_eV": 1.05, "chemical_potential_of_the_replaced_atom_for_that_heat_from_its_element_eV": 0.0, "heat_of_solution_at_saturation_eV": 2.07, "change_of_volume_Å3_per_solute_atom": 8.4}, "structure": {"cell": {"a": 6.21, "c": 5.029}, "sites": [["Nb", "8m", 0.1591, 0.3417, 0], ["Cu", "2a", 0, 0, 0.25], ["Si", "2c", 0.5, 0.5, 0.25]], "relaxed_in": "r²SCAN", "starting_structure": "a calculated one from the Materials Project"}, "ground_state": {"method": "r²SCAN", "program": "dft", "energy_above_hull_meV_per_atom": 52, "magnetic_order": "none"}, "notes_on_the_results": {"notes": ["Its heat of solution on Nb is 1.05 eV, counted from hcp Y (space group P6_3/mmc, ferromagnetic in r²SCAN, unlike the real metal; the moments lower that metal by about 40 meV per Y atom). By these energies the host lies above a mixture of other phases, and so can't grow in equilibrium. The conditions that those would set stand in for its growth, with a chemical potential, counted from the element at 0 K, of 0.00 eV for Nb. The heat would be 3.28 eV on Cu and 4.08 eV on Si. At saturation the heat on Nb is 2.07 eV, with chemical potentials, counted from the elements at 0 K, of −1.01 eV for Y and 0.00 eV for Nb, in equilibrium with elemental Nb, solid NbCu₂ (structure by analogy) and solid YCu₅ from the Materials Project. That heat depends on how stable solid NbCu₂ really is, for which only a predicted structure was used. The higher the heat at saturation, the less dissolves. The host lies 52 meV per atom above its competing phases of other formulas, and is taken as level with them for the chemical potentials, which is a convention: setting them by the host and some of those phases could move a heat by many times that much.", "With the Y on Nb, relaxing moves the nearest atoms: 2 Si by 0.04 Å outwards; 2 Cu by 0.07 Å outwards; 3 Nb by 0.07 Å outwards on average. The Y ends 0.12 Å off the site, and as nearest neighbours has 2 Cu at 2.69 Å, 7 Nb at 2.79 to 3.22 Å and 2 Si at 2.79 Å. By the cell's stress and the host's bulk modulus, each atom of Y would swell the crystal by 8.4 Å³, or 52% of a mean atom's volume. For the fixed cell's strain, 0.04 eV has been taken off its energy there. This state has no moments, and no run started with one on the solute.", "On Cu the Y would change the volume by +16.5 Å³, and has 2 Cu at 2.57 Å and 8 Nb at 2.85 Å. On Si it would change the volume by +13.6 Å³, and has 2 Si at 2.64 Å and 8 Nb at 2.78 Å.", "No site between the atoms was calculated. Each cell was relaxed again after the Y had been pushed 0.3 Å off its place, so that no symmetry could hold it. That gained no more than 0.02 eV. A lower form may still have been missed. Zero-point motion and the entropy of vibrations are left out."]}, "run_times": {"this_property": ["Choice of a supercell: 2 s on 16 vCPUs (AMD EPYC).", "r²SCAN single point, 3 runs (12 atoms, 768 k-points): 13 to 15 s each on 4 vCPUs (AMD EPYC), summing to 41 s.", "r²SCAN single point, 6 runs (48 atoms): from 21 s (3×3×3 k-mesh, spin-polarised) to 2.4 min (192 k-points) on 16 vCPUs, summing to 6.2 min.", "r²SCAN relaxation in a fixed cell, 9 runs (48 atoms, 3×3×3 k-mesh): from 13 s (4 steps) to 2.3 min (6 steps) on 16 vCPUs, summing to 8.4 min.", "Together these used 3.9 vCPU-hours.", "Its runs, timed or not, include those on the perfect crystal, but not any shared ones behind its elements' energies and its competing phases."]}}